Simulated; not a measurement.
{"formula": "PbEuBr4", "space_group": "R-3m", "property": "magnetic ordering temperature, exchange couplings and magnons", "method": {"name": "r²SCAN+U (U = 5.4 eV on Eu) linear response, with a classical Monte Carlo", "program": "The DFT code and UppASD 6.0.2"}, "notes": ["These values belong to the calculated collinear order, which may well not be the real one, and another order would have others.", "The spins are turned slightly, with all the electrons free to relax, and the energy is mapped on E = −Σ J e·e over pairs of unit vectors, so a positive J favours parallel spins.", "The Curie–Weiss temperature is much rougher than an ordering temperature, and can have the wrong sign where couplings compete.", "A coupling's neighbours are the number of such pairs that an atom of its first site has, on average.", "The values leave out spin–orbit coupling.", "The remaining notes are on the crystal's structure and ground state.", "r²SCAN can make the volume of a compound of divalent Eu 5% too small."], "caution": "Some of these results are doubtful; see the notes after them.", "structure": {"cell": {"a": 4.434, "c": 74.494}, "sites": [["Pb", "3a", 0, 0, 0], ["Pb", "3b", 0, 0, 0.5], ["Eu", "6c", 0, 0, 0.0835], ["Br", "6c", 0, 0, 0.1888], ["Br", "6c", 0, 0, 0.2712], ["Br", "6c", 0, 0, 0.3555], ["Br", "6c", 0, 0, 0.4382]], "relaxed_in": "r²SCAN+rVV10", "starting_structure": "a calculated one, made by putting other elements into a structure from the Materials Project or the Crystallography Open Database and relaxing it with the learned potential PET-OMat"}, "values": {"curie_temperature_K": 2.2, "mean_field_temperature_K": 4.5, "curie_weiss_temperature_K": 4.5, "model_keeps_the_order": true, "magnon_bandwidth_meV": 0.49, "mean_spins_with_what_they_induce_μB": {"Eu": 7.0}, "chief_couplings": [{"pair": "Eu–Eu", "distance_Å": 4.43, "neighbours": 6, "J_meV": 0.19}]}, "ground_state": {"method": "r²SCAN+rVV10", "program": "dft", "energy_above_hull_meV_per_atom": 52, "magnetic_order": "ferromagnetic", "kind_of_order_is_decided_in_this_method": false}, "notes_on_the_results": {"notes": ["Europium's couplings are weak, so they can be sensitive to the PAW data, to the U, and to the orbitals on which that acts, which here are orthogonalised pseudo-atomic ones.", "In this calculation it is an insulator.", "All of one atom's couplings add up to: Eu +1.16 meV. The model fades them out between 7 and 14 Å, and each sum is of the faded ones, though the chief couplings are given whole.", "In the model this order is stable against every small turn, so no spiral, canting or other order lies lower.", "In one direction its order has next to no stiffness, since its layers or chains are hardly coupled or since couplings cancel, and a lone layer or chain of such spins never quite orders. So the Monte Carlo's figure is only an estimate: the temperature at which the order spreads across the finite sample that was simulated, or across one of its layers. Whether and where the real crystal orders would depend on its anisotropy and on quantum fluctuations, which are left out.", "The magnons are from linear spin-wave theory without anisotropy, and some spins twist almost freely, at least in one direction, so no stiffness is given for the long waves.", "The response is on a k-mesh of 49 points, with a smearing of 0.05 eV.", "The remaining notes are on the crystal's structure and ground state.", "The magnetic order is undecided, since the lowest states are too close to rank with confidence.", "r²SCAN puts europium's filled 4f states too high, which often closes a gap, and then makes its magnetic order unreliable. In that functional the crystal's electrons nearly fill whole bands, so the real one may well be a semiconductor.", "r²SCAN+rVV10 can choose the wrong magnetic order in a metal."]}, "run_times": {"this_property": ["r²SCAN+U single point (12 atoms, 49 k-points, spin-polarised, light settings): 24 s on 4 vCPUs (Intel Xeon).", "r²SCAN+U single point with exchange couplings (12 atoms, 49 k-points, spin-polarised): 6.5 min on 4 vCPUs (Intel Xeon).", "UppASD, classical Heisenberg Monte Carlo temperature scan with the model's ground state and spin waves (2 spins and 49 couplings per cell, supercells of some thousands of spins): 2.0 min on 2 vCPUs (AMD EPYC).", "Together these used 31 vCPU-minutes."]}}